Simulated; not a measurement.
{"formula": "Au5Si", "space_group": "Cm", "property": "Bader charges", "method": {"name": "r²SCAN, with Bader's analysis of the density", "program": "our DFT code", "known_error": "In our tests on over 100 crystals, our DFT code's and VASP's mean charges of an element differed by 0.01 e in the median, and by about 0.3 e at most, in perchlorates, where our DFT code's match a calculation with all the electrons."}, "notes": ["Sites are numbered by element in the order of the structure's list, and are given only where an element's atoms differ by 0.05 e or more.", "A Bader charge is not an oxidation state: in a salt it's usually smaller, and in an alloy it also counts how the atoms share the space.", "Our own script averages the atoms' charges, and gives any maximum of the density on a bond between two like atoms of a non-metal or metalloid to those atoms.", "Electrons between the atoms, as in an electride, count as an atom's unless the density has a maximum there.", "The values leave out spin–orbit coupling.", "The remaining notes are on the crystal's structure and ground state.", "Another structure of this formula, one from Alexandria in space group P1, lies 38 meV per atom below the crystal."], "structure": {"cell": {"a": 9.861, "b": 2.883, "c": 7.586, "beta": 101.88}, "sites": [["Au", "2a", 0, 0, 0], ["Au", "2a", 0.0423, 0, 0.405], ["Au", "2a", 0.303, 0, 0.1676], ["Au", "2a", 0.3986, 0, 0.666], ["Au", "2a", 0.6924, 0, 0.83], ["Si", "2a", 0.7506, 0, 0.4234]], "relaxed_in": "r²SCAN", "starting_structure": "a calculated one from the Alexandria database"}, "values": {"mean_charges_e": {"Au": -0.2, "Si": 1.0}, "charges_of_unlike_sites_e": {"Au1": -0.05, "Au2": -0.36, "Au3": -0.26, "Au4": -0.28, "Au5": -0.04}, "mean_basin_volumes_Å3": {"Au": 18.9, "Si": 10.9}}, "ground_state": {"method": "r²SCAN", "program": "our DFT code", "energy_above_hull_meV_per_atom": 89, "magnetic_order": "none"}, "run_times": {"this_property": ["Our DFT code, r²SCAN single point with Bader charges (6 atoms, 960 k-points): 76 s on 4 vCPUs (Intel Xeon)."]}}